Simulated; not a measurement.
{"formula": "Ti3CrAl2", "space_group": "Cmmm", "property": "plasma frequency and Fermi velocity", "method": {"name": "r²SCAN", "program": "The DFT code and BoltzTraP2 26.3.1", "known_error": "In our tests on 28 metals, its plasma frequencies missed the measured ones by 13% in the median and were mostly too high, most of all in the magnets Fe and FeSn, at 1.7 and 2.6 times the measured."}, "notes": ["BoltzTraP2 interpolated the bands from 1283 irreducible k-points. The sums over the Fermi surface are at 300 K, without spin–orbit coupling. The plasma frequency is Drude's, unscreened. All electrons are taken to have one mean free path λ, which isn't calculated. Correlations that make electrons heavier are left out.", "The remaining notes are on the crystal's structure and ground state.", "r²SCAN puts the magnetic metals Cr, Fe and Co too low in energy beside many of their compounds, so one that has been made can seem unstable, most of all where that element is among its competing phases."], "structure": {"cell": {"a": 4.425, "b": 13.249, "c": 6.229}, "sites": [["Ti", "4k", 0, 0, 0.2414], ["Ti", "8n", 0, 0.3268, 0.2308], ["Cr", "4i", 0, 0.1615, 0], ["Al", "2b", 0.5, 0, 0], ["Al", "2c", 0.5, 0, 0.5], ["Al", "4j", 0, 0.1634, 0.5]], "relaxed_in": "r²SCAN", "starting_structure": "a calculated one from the Alexandria database"}, "values": {"plasma_frequency_eV": 1.53, "rms_fermi_velocity_1e5_m_per_s": 2.28, "resistivity_times_mean_free_path_1e-16_ohm_m2": 50.9, "lowest_plasma_frequency_eV": 1.46, "highest_plasma_frequency_eV": 1.59, "resistivity_times_mean_free_path_along_best_axis_1e-16_ohm_m2": 47.4, "resistivity_times_mean_free_path_along_worst_axis_1e-16_ohm_m2": 58.1}, "ground_state": {"method": "r²SCAN", "program": "dft", "energy_above_hull_meV_per_atom": 45, "magnetic_order": "none"}, "notes_on_the_results": {"notes": ["The plasma frequency is 1.59 eV along a, 1.53 along c and 1.46 along b, with a root mean square of 1.53. On their own k-mesh, these sums have 0.26 states per eV and atom at the Fermi level.", "The resistivity times λ is 47.4 × 10⁻¹⁶ Ω m² along a, 48.3 along c and 58.1 along b, with a harmonic mean of 50.9."]}, "run_times": {"this_property": ["r²SCAN single point with band energies, 7 runs (12 atoms, 270 k-points): from 11 s (bands at 83 k-points) to 52 s (bands at 1,283 k-points) on 16 vCPUs (AMD EPYC), summing to 2.3 min.", "BoltzTraP2, band interpolation and Boltzmann transport, 4 runs (12 atoms, 7 bands): from 4 s (83 irreducible k-points) to 15 s (1,283 irreducible k-points) on 4 vCPUs (AMD EPYC), summing to 28 s.", "Together these used 39 vCPU-minutes."]}}